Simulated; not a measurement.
{"formula": "MnPaPu2O8", "space_group": "P-1", "property": "relaxed structure and formation energy", "method": {"name": "r²SCAN", "program": "dft", "known_error": "On compounds of Pa to Cm in our tests, with or without rVV10, it missed over 50 measured formation enthalpies by 0.07 to 0.08 eV per atom and 147 volumes by 2.2% on average."}, "notes": ["A learned potential took the relaxation's first steps, and DFT finished it. No distortion of lower symmetry was looked for, except any that an order of spins or orbitals brings, so the crystal may be unstable against one.", "The values with spin–orbit coupling rest on a further run, with no atom moved and the spins started along c. All the others leave it out. With Pa to Cm we haven't tested the coupling's effect on the formation energy against measurement, and it can differ much between functionals and between programs.", "The hull is built from a list of measured and predicted phases of these elements, in the same method. Most of those were relaxed by a learned potential and then loosely by DFT, which in a few left the potential's cell as it was.", "In our tests the cohesive energies of 22 transition metals missed by 0.4 eV per atom on average, and a compound carries its elements' errors in proportion.", "In our tests the cohesive energies of Th to Cm missed by up to 1 eV per atom.", "The density takes Pu's mass number as 244.", "A label such as Pu1 counts that element's sites, in the structure's order.", "Our list of phases has no other structure of this formula, so none was compared.", "Few compounds of Pa have been made, so a missing competing phase is likelier than usual.", "A partly filled 5f shell has several states in r²SCAN, and a calculation can end in one that is up to 0.1 eV per atom above the lowest, with another gap and another ranking of the magnetic orders. An order of the 5f electrons can distort a crystal far more here than it really does: in our tests it strained a cubic one by 3.5%.", "The moments on plutonium are the spins alone, without the orbital moment, which opposes the spin and is usually as large or larger. The real moments on plutonium, and their order, may be quite different, or they may vanish.", "Protactinium and plutonium have no stable isotopes, so this crystal is radioactive.", "r²SCAN can choose the wrong magnetic order, or give one to a crystal that really has none."], "values": {"formation_energy_eV_per_atom": -3.29, "energy_above_hull_meV_per_atom": 64, "cohesive_energy_eV_per_atom": 6.52, "band_gap_eV": 1.02, "gap_is_direct": false, "least_direct_gap_eV": 1.03, "density_g_per_cm3": 9.8, "volume_Å3_per_atom": 12.73, "magnetic_order": "ferromagnetic", "kind_of_order_is_decided_in_this_method": true, "net_moment_μB_per_formula_unit": 12.0, "formation_energy_with_spin_orbit_eV_per_atom": -3.319, "band_gap_with_spin_orbit_eV": 1.05, "dimensions_of_bonding": 3, "is_polar": false, "nearest_neighbours_Å": {"Mn–O": 1.91, "Pa–O": 2.14, "Pu–O": 2.23}, "neighbours": {"Mn": "6 O (4 at 1.91 to 2.01, 1 at 2.35 and 1 at 2.82 Å) [1 more O at 2.92 Å]", "Pa": "8 O at 2.14 to 2.51 Å [PaO₈ cube]", "Pu1 and Pu2": "8 O at 2.23 to 2.52 Å [distorted PuO₈ cube]", "O1 and O2": "1 Mn at 1.91 to 1.94 Å, 2 Pu at 2.40 to 2.45 Å and 1 Pa at 2.32 to 2.47 Å", "O3": "2 Mn at 2.01 and 2.35 Å and 2 Pu at 2.29 and 2.31 Å", "O4": "2 Pa at 2.22 and 2.35 Å and 2 Pu at 2.33 and 2.52 Å", "O5": "2 Pa at 2.16 and 2.51 Å and 2 Pu at 2.35 and 2.43 Å", "O6": "1 Mn at 1.94 Å and 2 Pu at 2.23 and 2.33 Å", "O7": "1 Pa at 2.21 Å, 2 Pu at 2.24 and 2.27 Å and 1 Mn at 2.82 Å", "O8": "1 Pa at 2.14 Å and 2 Pu at 2.26 Å"}, "shortest_distances_of_other_pairs_Å": {"Mn–Pu": 3.39, "Mn–Mn": 3.48, "Pu–Pu": 3.63, "Pa–Pu": 3.66, "Pa–Pa": 3.77, "Mn–Pa": 3.79}, "lowest_mixture_of_other_formulas": [{"formula": "PaPu5O12", "space_group": "C2/m", "share_of_atoms": 0.6, "formation_energy_eV_per_atom": -3.699, "structure_is_by_analogy": true}, {"formula": "Pa2O5", "space_group": "R-3m", "share_of_atoms": 0.175, "formation_energy_eV_per_atom": -3.848, "structure_is_from": "our own calculations"}, {"formula": "Mn5O8", "space_group": "C2/m", "share_of_atoms": 0.163, "formation_energy_eV_per_atom": -2.068, "structure_is_from": "the Materials Project"}, {"formula": "MnO2", "space_group": "P4_2/mnm", "share_of_atoms": 0.062, "formation_energy_eV_per_atom": -2.008, "structure_is_from": "the Materials Project"}], "energy_above_that_mixture_meV_per_atom": 64}, "structure": {"cell": {"a": 5.294, "b": 7.609, "c": 7.645, "alpha": 89.88, "beta": 85.95, "gamma": 84.09}, "sites": [["Mn", "2i", 0.0136, 0.4988, 0.272], ["Pa", "2i", 0.0016, 0.9975, 0.7531], ["Pu", "2i", 0.4682, 0.2647, 0.0011], ["Pu", "2i", 0.4754, 0.2603, 0.5], ["O", "2i", 0.1877, 0.2822, 0.7597], ["O", "2i", 0.1891, 0.2626, 0.27], ["O", "2i", 0.2383, 0.5291, 0.5232], ["O", "2i", 0.2395, 0.0187, 0.9989], ["O", "2i", 0.2437, 0.0134, 0.5152], ["O", "2i", 0.2514, 0.525, 0.071], ["O", "2i", 0.3016, 0.774, 0.7639], ["O", "2i", 0.3112, 0.801, 0.2581]], "relaxed_in": "r²SCAN", "before_relaxation": {"source": "a calculated one from the Alexandria database", "space_group": "Cmmm", "cell": {"a": 7.152, "b": 7.19, "c": 6.895}, "sites": [["Mn", "2a", 0, 0, 0], ["Pa", "2d", 0, 0, 0.5], ["Pu", "4l", 0, 0.5, 0.2436], ["O", "4i", 0, 0.3133, 0], ["O", "4j", 0, 0.3132, 0.5], ["O", "8o", 0.1921, 0, 0.2574]]}}, "notes_on_the_results": {"notes": ["The crystal's relaxation began in space group Cmmm with 12 atoms in the primitive cell, and didn't keep that symmetry.", "Through its 6 O, Mn shares edges with 1 Mn, 1 Pa and 4 Pu, and corners with 1 Pa and 4 Pu. Through its 8 O, Pa shares edges with 1 Mn, 2 Pa and 8 Pu, and a corner with 1 Mn. Through its 8 O, Pu1 shares edges with 1 Mn, 4 Pa and 4 Pu, and corners with 3 Mn. Through its 8 O, Pu2 shares edges with 3 Mn, 4 Pa and 4 Pu, and a corner with 1 Mn.", "The formation energy is relative to antiferromagnetic δ-Mn (lower in r²SCAN than its usual form), tetragonal Pa, distorted δ-Pu (not its usual form, antiferromagnetic in r²SCAN, unlike the real metal) and O₂ molecules.", "The band gap is indirect, from the zone-boundary point k = (0.5, 0, 0) to a point near k = (−0.25, 0.06, 0.15). Both edges of the gap belong to the majority spin. The least direct gap within one spin lies at the zone-boundary point k = (0.5, 0, 0). r²SCAN puts the filled 5f levels of plutonium too high and the empty ones too low, so the real gap may be much wider than r²SCAN's, as it was by 1.5 to 2 eV in our tests of three dioxides. Here k is in the reciprocal axes of the conventional cell.", "Spin–orbit coupling changes the gap by at most a third, and on average narrows the direct gaps by under a third of the least one, so the bands are taken not to be inverted by it."]}, "run_times": {"relaxation_and_ground_state": ["The learned potential PET-OMat, first guess at the structure, which DFT may not use (12 atoms): 16 s on 4 vCPUs (Intel Xeon).", "r²SCAN single point, 13 runs (12 atoms, spin-polarised): from 75 s (72 k-points) to 2.2 min (192 k-points, light settings) on 4 vCPUs (Intel Xeon), summing to 24 min.", "r²SCAN single point, 30 runs (spin-polarised): from 27 s (24 atoms, 75 k-points, light settings) to 29 min (24 atoms, 126 k-points) on 16 vCPUs, summing to 98 min.", "r²SCAN single point, 6 runs (48 atoms, spin-polarised): from 23 min (64 k-points, light settings) to 1.9 h (128 k-points) on 32 vCPUs (Intel Xeon), summing to 6.1 h.", "r²SCAN relaxation, 10 runs (spin-polarised): from 20 s (12 atoms, 108 k-points, 2 steps) to 17 min (24 atoms, 144 k-points, 9 steps) on 16 vCPUs (Intel Xeon), summing to 37 min.", "r²SCAN relaxation, 4 runs (48 atoms, spin-polarised): from 39 min (20 k-points, 8 steps) to 3.9 h (128 k-points, 7 steps) on 32 vCPUs (Intel Xeon), summing to 6.4 h.", "r²SCAN relaxation, unconverged, 2 runs (spin-polarised, 40 steps): 55 min (24 atoms, 120 k-points) and 81 min (48 atoms, 32 k-points) on 16 vCPUs (Intel Xeon).", "r²SCAN relaxation, with its SCF unconverged, 4 runs (48 atoms, spin-polarised): from 5.5 min (20 k-points) to 42 min (128 k-points) on 16 vCPUs (Intel Xeon), summing to 61 min.", "r²SCAN single point, with its SCF unconverged, 6 runs (48 atoms, spin-polarised): from 13 min (64 k-points, light settings) to 81 min (128 k-points) on 16 vCPUs (Intel Xeon), summing to 3.8 h.", "r²SCAN single point with band energies, 4 runs (24 atoms, spin-polarised): from 5.9 min (24 k-points, bands at 20 k-points) to 33 min (126 k-points, bands at 22 k-points) on 16 vCPUs (Intel Xeon), summing to 93 min.", "r²SCAN+SOC single point with band energies, 2 runs (24 atoms, 24 k-points): 9.5 min (bands at 20 k-points) and 48 min (with a search for the band edges over many further k-points) on 16 vCPUs (Intel Xeon).", "Together these used 591 vCPU-hours."]}}